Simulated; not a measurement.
{"formula": "ScPdSb", "space_group": "F-43m", "property": "band gap", "method": {"name": "HSE06, without phonons or spin–orbit coupling, but for the values that name the coupling", "program": "dft", "known_error": "In our tests on nine compounds of Pd, Pt or Ir without moments, none an oxide, fluoride or chloride, HSE06 missed the measured gap by 0.3 eV on average, either way."}, "notes": ["HSE06's band edges were sought on its k-mesh, at points where the ground state's bands lie at or near their edges, and where its own levels pointed to a narrower gap. So a place that symmetry doesn't fix is usually taken from those bands, and is only rough.", "The change that spin–orbit coupling makes to the gap is from HSE06 made self-consistent with it.", "Coordinates of k are in the reciprocal axes of the conventional cell."], "structure": {"cell": {"a": 6.342}, "sites": [["Sc", "4a", 0, 0, 0], ["Pd", "4c", 0.25, 0.25, 0.25], ["Sb", "4b", 0.5, 0.5, 0.5]], "relaxed_in": "r²SCAN", "starting_structure": "a calculated one from the Materials Project"}, "values": {"band_gap_eV": 0.47, "gap_type": "indirect", "valence_top_at": "Γ", "conduction_bottom_at": "X", "least_direct_gap_eV": 1.42, "least_direct_gap_at": "near k = (0.17, 0.06, 0)", "band_gap_with_spin_orbit_eV": 0.39, "least_direct_gap_with_spin_orbit_eV": 1.37}, "measured": ["Measured: band gap 0.23 eV."], "ground_state": {"method": "r²SCAN", "program": "dft", "energy_above_hull_meV_per_atom": 0, "band_gap_eV": 0.33, "band_gap_with_spin_orbit_eV": 0.27, "magnetic_order": "none"}, "run_times": {"this_property": ["HSE06 single point with band energies, 2 runs (3 atoms, bands at 1 k-point): 7 s (4×4×4 k-mesh) and 9 s (6×6×6 k-mesh) on 16 vCPUs (AMD EPYC).", "HSE06+SOC single point with band energies (3 atoms, 4×4×4 k-mesh, bands at 1 k-point): 30 s on 16 vCPUs (AMD EPYC).", "Together these used 12 vCPU-minutes."]}}